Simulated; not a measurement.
{"formula": "CsMnCr2O8", "space_group": "P-1", "property": "refractive index and optical absorption", "method": {"name": "r²SCAN+U by independent particles, moved to HSE06's gap, without excitons, local fields, phonons or spin–orbit coupling", "program": "dft", "known_error": "We have no test on magnets, and in our tests on 54 other crystals with direct gaps over 1.2 eV, it missed the refractive index measured below the gap by 3% on average."}, "notes": ["In a magnet one shift for all transitions is crude, and those within an ion's own shell, which colour many such crystals, are missing.", "The onsets share the error of HSE06's gap. In our tests on 44 magnetic insulators of 3d metals, HSE06 missed the measured gap, mostly an edge of absorption, by 0.7 eV on average, and was usually too wide.", "The remaining notes are on the crystal's structure and ground state.", "In our tests on oxides, the gap in r²SCAN with a U missed measured ones by 0.5 eV on average, and was about as often too wide as too narrow.", "r²SCAN+U can choose the wrong magnetic order, or give one to a crystal that really has none.", "With a U, an order of the d orbitals can distort a crystal far more than it really does."], "caution": "Some of these results are doubtful; see the notes after them.", "values": {"refractive_index_at_long_wavelengths": 2.04, "electronic_permittivity": 4.18, "refractive_index_at_589_nm": 2.15, "refractive_index_at_589_nm_by_polarisation": {"at 14° from c": 2.11, "at 50° from a": 2.15, "at 19° from b": 2.18}, "birefringence_at_long_wavelengths": 0.049, "birefringence_at_589_nm": 0.072, "abbe_number": 12, "onset_of_direct_absorption_at_1_per_μm_eV": 2.81, "onset_above_band_gap_eV": 0.1, "onset_of_direct_absorption_at_10_per_μm_eV": 3.62, "direct_absorption_at_589_nm_per_μm": 0, "efficiency_of_an_ideal_solar_cell_0.5_μm_thick_by_direct_absorption_percent": 2.1}, "structure": {"cell": {"a": 5.184, "b": 5.267, "c": 8.281, "alpha": 92.24, "beta": 90.36, "gamma": 118.59}, "sites": [["Cs", "1a", 0, 0, 0], ["Mn", "1b", 0, 0, 0.5], ["Cr", "2i", 0.3406, 0.6779, 0.2967], ["O", "2i", 0.0761, 0.7551, 0.3556], ["O", "2i", 0.2712, 0.3614, 0.3546], ["O", "2i", 0.3285, 0.0674, 0.6353], ["O", "2i", 0.3392, 0.6703, 0.103]], "relaxed_in": "r²SCAN+U (U = 1.7 eV on Mn and 1 eV on Cr)", "starting_structure": "a calculated one from the Alexandria database"}, "ground_state": {"method": "r²SCAN+U", "program": "dft", "energy_above_hull_meV_per_atom": 14, "magnetic_order": "antiferromagnetic"}, "notes_on_the_results": {"notes": ["Every transition is moved up by 1.28 eV, which makes the least direct gap 2.81 eV, as in HSE06. The band gap in HSE06 is 2.71 eV, and without phonons nothing is absorbed between the two.", "The transition across r²SCAN+U's least direct gap is forbidden or nearly so: its Kane energy 2|p|²/m is under 0.01 eV. The first transition at that point whose mean Kane energy is 1 eV or more lies 2.81 eV higher.", "Some polarisation reaches 1 per μm at 2.81 eV, but from 2.93 to 3.53 eV none does, and only at 3.60 eV do they all. The first polarisation lies at 41° from b and the last at 24° from c, 68° apart. In between, the strongest absorption falls back to 0.00 per μm, at 3.09 eV.", "Up to 10 eV, the mean ε₂, smoothed by 0.1 eV, has peaks of 3.3 at 3.8 eV, 5.9 at 4.8 eV, 5.0 at 6.1 eV and 3.3 at 9.4 eV.", "Sunlight (AM1.5G) offers 3.9 mA/cm² above the band gap of 2.71 eV, of which a film 500 nm thick on a mirror, with no reflection at its front, absorbs 1.0 by direct transitions. With only the radiative loss of a perfect absorber with that gap, a film's efficiency would be 2.1%.", "A weaker band lies below the main absorption, and the onset at 1 per μm may be either's.", "The remaining notes are on the crystal's structure and ground state.", "The crystal's relaxation began in space group P-3 with 12 atoms in the primitive cell, and didn't keep that symmetry."]}, "run_times": {"this_property": ["HSE06 single point with band energies (24 atoms, 24 k-points, bands at 4 k-points, spin-polarised): 2.2 min on 16 vCPUs (Intel Xeon).", "r²SCAN+U single point with independent-particle optics (24 atoms, 112 k-points, 211 bands, k·p interpolation between the k-points, spin-polarised): 5.5 min on 16 vCPUs (Intel Xeon).", "r²SCAN+U single point with independent-particle optics (24 atoms, 112 k-points, 1 k-point for the optics, 66 empty bands, spin-polarised): 2.1 min on 16 vCPUs (Intel Xeon).", "Together these used 2.6 vCPU-hours."]}}